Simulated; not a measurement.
{"formula": "FeGe(OH)6", "space_group": "P-1", "property": "relaxed structure and ground state", "method": {"name": "LAK", "program": "VASP 6.6.1", "in_general": "The crystal is relaxed with density functional theory in VASP, a plane-wave PAW code, using LAK, a meta-GGA functional, with spin. DFT starts from a learned potential's guess (PET-MAD or PET-OMat) where that lies near the starting structure, and from the starting structure too where the guess goes far. A few collinear magnetic orders are tried wherever a moment survives, and the relaxation keeps the starting symmetry unless such an order lowers it. All this is at 0 K, for perfectly ordered crystals, without zero-point energy, spin–orbit coupling, a Hubbard U or long-range dispersion forces. VASP gives the energies, forces and stresses, and our own optimiser moves the atoms and the cell, with the stress corrected for the finite cutoff.", "caveats": ["The real crystal is in P4₂/n, with its H disordered. This is an ordered model of it."]}, "values": {"volume_Å3_per_atom": 7.8, "density_g_per_cm3": 3.51, "formation_energy_eV_per_atom": -1.313, "band_gap_eV": 1.22, "least_direct_gap_eV": 1.32, "magnetic_order": "ferrimagnetic", "net_spin_moment_μB_per_formula_unit": 2.0, "largest_atomic_spin_moment_μB": 3.52}, "structure": {"cell": {"a": 7.526, "b": 7.607, "c": 7.626, "alpha": 90.14, "beta": 90.35, "gamma": 90.16}, "sites": [["Fe", "1a", 0, 0, 0], ["Fe", "1e", 0.5, 0.5, 0], ["Fe", "1f", 0.5, 0, 0.5], ["Fe", "1g", 0, 0.5, 0.5], ["Ge", "1b", 0, 0, 0.5], ["Ge", "1c", 0, 0.5, 0], ["Ge", "1d", 0.5, 0, 0], ["Ge", "1h", 0.5, 0.5, 0.5], ["O", "2i", 0.0556, 0.4285, 0.7679], ["O", "2i", 0.071, 0.0705, 0.73], ["O", "2i", 0.0793, 0.7334, 0.9395], ["O", "2i", 0.0832, 0.7669, 0.5502], ["O", "2i", 0.2327, 0.0626, 0.4214], ["O", "2i", 0.2353, 0.4386, 0.0737], ["O", "2i", 0.2648, 0.0787, 0.0563], ["O", "2i", 0.2677, 0.4241, 0.4318], ["O", "2i", 0.4161, 0.5534, 0.7316], ["O", "2i", 0.4222, 0.9436, 0.7659], ["O", "2i", 0.4322, 0.769, 0.0693], ["O", "2i", 0.4391, 0.7322, 0.4314], ["H", "2i", 0.0627, 0.2995, 0.7603], ["H", "2i", 0.0913, 0.7374, 0.8123], ["H", "2i", 0.1958, 0.0363, 0.7404], ["H", "2i", 0.2061, 0.7621, 0.5101], ["H", "2i", 0.2378, 0.0569, 0.2933], ["H", "2i", 0.239, 0.4416, 0.2024], ["H", "2i", 0.2612, 0.2079, 0.0552], ["H", "2i", 0.2636, 0.2958, 0.4384], ["H", "2i", 0.2937, 0.512, 0.7347], ["H", "2i", 0.3055, 0.759, 0.0401], ["H", "2i", 0.408, 0.8162, 0.7615], ["H", "2i", 0.4367, 0.7363, 0.3035]], "relaxed_in": "LAK", "starting_structure": "one from the Crystallography Open Database (Ross et al., American Mineralogist, 1988), to which we added H by geometry", "before_relaxation": {"space_group": "P1", "cell": {"a": 7.488, "b": 7.594, "c": 7.594, "alpha": 90, "beta": 90, "gamma": 90}, "sites": [["Fe", "1a", 0, 0, 0], ["Fe", "1a", 0, 0.5, 0.5], ["Fe", "1a", 0.5, 0, 0.5], ["Fe", "1a", 0.5, 0.5, 0], ["Ge", "1a", 0, 0, 0.5], ["Ge", "1a", 0, 0.5, 0], ["Ge", "1a", 0.5, 0, 0], ["Ge", "1a", 0.5, 0.5, 0.5], ["O", "1a", 0.065, 0.073, 0.268], ["O", "1a", 0.065, 0.427, 0.232], ["O", "1a", 0.083, 0.733, 0.057], ["O", "1a", 0.083, 0.767, 0.443], ["O", "1a", 0.233, 0.063, 0.579], ["O", "1a", 0.233, 0.437, 0.921], ["O", "1a", 0.267, 0.079, 0.937], ["O", "1a", 0.267, 0.421, 0.563], ["O", "1a", 0.417, 0.557, 0.267], ["O", "1a", 0.417, 0.943, 0.233], ["O", "1a", 0.435, 0.732, 0.573], ["O", "1a", 0.435, 0.768, 0.927], ["O", "1a", 0.565, 0.232, 0.073], ["O", "1a", 0.565, 0.268, 0.427], ["O", "1a", 0.583, 0.057, 0.767], ["O", "1a", 0.583, 0.443, 0.733], ["O", "1a", 0.733, 0.579, 0.437], ["O", "1a", 0.733, 0.921, 0.063], ["O", "1a", 0.767, 0.563, 0.079], ["O", "1a", 0.767, 0.937, 0.421], ["O", "1a", 0.917, 0.233, 0.557], ["O", "1a", 0.917, 0.267, 0.943], ["O", "1a", 0.935, 0.573, 0.768], ["O", "1a", 0.935, 0.927, 0.732], ["H", "1a", 0.0227, 0.1965, 0.2717], ["H", "1a", 0.098, 0.7688, 0.3135], ["H", "1a", 0.1963, 0.4359, 0.2196], ["H", "1a", 0.2124, 0.7271, 0.0308], ["H", "1a", 0.216, 0.0491, 0.7075], ["H", "1a", 0.2178, 0.462, 0.7939], ["H", "1a", 0.2824, 0.2997, 0.5176], ["H", "1a", 0.2879, 0.2068, 0.9522], ["H", "1a", 0.2896, 0.9767, 0.2244], ["H", "1a", 0.303, 0.7289, 0.5668], ["H", "1a", 0.4159, 0.6869, 0.2785], ["H", "1a", 0.4747, 0.7769, 0.803], ["H", "1a", 0.5237, 0.2194, 0.1962], ["H", "1a", 0.5886, 0.3134, 0.7201], ["H", "1a", 0.6963, 0.2832, 0.4233], ["H", "1a", 0.7091, 0.021, 0.7825], ["H", "1a", 0.7216, 0.7069, 0.4594], ["H", "1a", 0.726, 0.7974, 0.0222], ["H", "1a", 0.7762, 0.9521, 0.2918], ["H", "1a", 0.7836, 0.5463, 0.2072], ["H", "1a", 0.7914, 0.2798, 0.9815], ["H", "1a", 0.8034, 0.5682, 0.7798], ["H", "1a", 0.9015, 0.2142, 0.6851], ["H", "1a", 0.9726, 0.8023, 0.7243]]}}, "notes_on_the_results": {"notes": ["Relaxed FeGe(OH)₆: space group P-1, 56 atoms in the primitive cell, 7.80 Å³ per atom, 3.51 g/cm³", "The crystal began in space group P1 with 56 atoms in the primitive cell, and ended within 0.03 Å of this higher symmetry.", "Neighbours: Fe1, Fe2, Fe3 and Fe4 have 6 O at 2.12 to 2.20 Å [FeO₆ octahedron, angles 84 to 96°]. Ge1, Ge2, Ge3 and Ge4 have 6 O at 1.90 to 1.93 Å [GeO₆ octahedron]. O1, O2, O3, O4, O5, O6, O7, O8, O9, O10, O11 and O12 have 1 H at 0.97 to 0.98 Å, 1 Ge at 1.90 to 1.93 Å and 1 Fe at 2.12 to 2.20 Å (Ge–O–Fe 135 to 140°). H1, H3, H4, H5, H6, H7, H8, H9, H10 and H12 have 1 O at 0.97 to 0.98 Å, and face 1 O at 1.76 to 1.92 Å (O–H···O 169 to 176°). H2 and H11 have 1 O at 0.98 Å, and face 1 O at 2.01 Å (O–H···O 171 to 172°). The shortest Fe–Ge distance is 3.76 Å.", "DFT ends in this structure both from the starting structure and from a learned potential's guess.", "Formation energy: −1.313 eV per atom, from ferromagnetic bcc Fe (space group Im-3m), Ge (space group Fd-3m), O₂ molecules and H₂ molecules.", "Magnetism: undecided, since a doubled cell would be over our limit of 80 atoms, and so no order that alternates from cell to cell was tried. The results here are for the lowest order that was found without doubling the cell, which is ferrimagnetic, with a net moment of 2.00 μB per formula unit (μ₀M = 0.214 T). There too, the lowest states are too close to rank with confidence. Spins are opposed in all of the Fe1–Fe3 pairs at 5.34 Å and in none of the Fe2–Fe4 pairs at 5.34 Å. The moments within atomic spheres, whose radii are about 0.4 of each atom's shortest bond and so grow with it, are Fe4 3.52, Fe1 −3.49, Fe2 3.50, Fe3 3.51 μB.", "This is the lowest state found from eight collinear starts. On the structure relaxed from parallel spins, rougher runs with fewer k-points give the states these energies in meV per Fe, by the share of pairs that are opposed: this order (none of Fe2–Fe4 at 5.34 Å, all of Fe1–Fe3 at 5.34 Å and none of Fe3–Fe4 at 5.34 Å), −0.5; all of Fe2–Fe4 at 5.34 Å, all of Fe1–Fe3 at 5.34 Å and none of Fe3–Fe4 at 5.34 Å, −0.4; all of Fe2–Fe4 at 5.34 Å, none of Fe1–Fe3 at 5.34 Å and none of Fe3–Fe4 at 5.34 Å, −0.3; parallel, 0. In the rougher runs, an opposed order at +0.2 meV per Fe has a gap in LAK that is 0.13 eV wider than parallel spins'. The list leaves out further states, from +0.1 up.", "Band gap (LAK): 1.22 eV, from the top of the valence bands at the zone-boundary point k = (0, 0.5, 0) in the minority spin to the bottom of the conduction bands at Γ in the other. The least direct gap within one spin is 1.32 eV, at Γ. Here k is in the reciprocal axes of the conventional cell."]}, "run_times": {"this_calculation": ["The learned potential PET-OMat, first guess at the structure, which DFT may not use (56 atoms): 25 s on 4 vCPUs (AMD EPYC).", "VASP, LAK single point, 10 runs (56 atoms, 16 k-points, light settings): from 8.2 min to 5.5 h (spin-polarised) on 16 vCPUs (AMD EPYC), summing to 31 h.", "The learned potential PET-OMat, finite-difference Hessian to precondition DFT's relaxation, 5 runs (56 atoms): 35 to 73 s each on 4 vCPUs, summing to 4.6 min.", "VASP, LAK relaxation, 4 runs (56 atoms, spin-polarised): from 2.1 h (16 k-points, 10 steps) to 5.4 h (48 k-points, 3 steps) on 32 vCPUs (AMD EPYC), summing to 15 h.", "VASP, LAK relaxation, unfinished (56 atoms, 48 k-points, spin-polarised): 5.0 h on 32 vCPUs (AMD EPYC).", "VASP, LAK single point with band energies (56 atoms, 48 k-points, bands at 90 k-points, spin-polarised): 5.7 h on 32 vCPUs (AMD EPYC).", "Together these used 1310 vCPU-hours."]}}